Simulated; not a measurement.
{"formula": "MgZnTe2", "space_group": "P3m1", "property": "second-order optical susceptibility", "method": {"name": "r²SCAN perturbation theory to third order, for the electrons at low frequency with the ions held, on the structure from r²SCAN+rVV10", "program": "The DFT code, with our own scripts for the figures over directions", "known_error": "In our tests on 17 crystals with gaps over 1.5 eV in r²SCAN, a main entry was typically 15% from the one measured with infrared light and at worst 3 times it, in NaNO₂, and small entries were far rougher."}, "notes": ["The response has local fields but no excitons, and keeps r²SCAN's own gap, which is about 1.9 eV on its k-mesh, though a mesh can miss the band edges.", "d is half of χ⁽²⁾, in Voigt's notation with x along a and z along c. Symmetry, and Kleinman's at low frequency, gives the entries that aren't listed, and all change sign in the inverted crystal.", "A powder's d is Kurtz and Perry's root mean square over orientations, which ignores phase matching. The largest d is a size, without its sign.", "The values leave out spin–orbit coupling.", "The remaining notes are on the crystal's structure and ground state.", "The gap in r²SCAN+rVV10 is typically 20 to 30% too narrow, by our tests.", "With spin–orbit coupling a gap in r²SCAN+rVV10 is usually too narrow, so it needn't be nearer the real one than the gap without."], "caution": "The crystal's structure or ground state is in some doubt; see the notes after the results.", "structure": {"cell": {"a": 4.411, "c": 7.3}, "sites": [["Mg", "1a", 0, 0, 0], ["Zn", "1b", "1/3", "2/3", 0.4986], ["Te", "1a", 0, 0, 0.3829], ["Te", "1b", "1/3", "2/3", 0.8605]], "relaxed_in": "r²SCAN+rVV10", "starting_structure": "a calculated one from the Alexandria database"}, "values": {"powder_d_pm_per_V": 18.0, "largest_d_with_pump_and_harmonic_polarised_alike_pm_per_V": 25.3, "light_polarised_for_that_d": "along c", "d_pm_per_V": {"d33": 25.3, "d22": -17.6, "d31": -12.0}, "refractive_indices_for_light_polarised": {"across c": 2.518, "along c": 2.483}, "miller_ratio_pm_per_V": 0.122}, "ground_state": {"method": "r²SCAN+rVV10", "program": "dft", "energy_above_hull_meV_per_atom": 27, "magnetic_order": "none"}, "notes_on_the_results": {"notes": ["Miller's ratio is the powder's d over the cube of the mean linear susceptibility. The run bounds its own numerical error at 0.01 pm/V in an entry of d.", "The remaining notes are on the crystal's structure and ground state.", "Another structure of this formula, one from Alexandria in space group I-42d, lies 11 meV per atom below the crystal."]}, "run_times": {"this_property": ["r²SCAN DFPT Raman tensors and χ⁽²⁾ with their ground state (4 atoms, 100 k-points, 600-point k-mesh for the density and further k-points of its own for the field's response): 2.2 min on 16 vCPUs (AMD EPYC)."]}}